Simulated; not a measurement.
{"formula": "Zr5ZnSn2.167Sb0.833", "space_group": "P6_3/mcm", "property": "random alloy", "of": {"alloy": "Zr5Zn(Sn1-xSbx)3", "x": 0.278}, "method": {"name": "r²SCAN on a special quasirandom cell of 54 atoms, at 0 K and without the entropy of mixing", "program": "The DFT code, and icet 4.0 for the arrangement", "known_error": "We have no test on such alloys, and in our tests on eight alloys of two metals, the mixing energy missed the measured or fitted one by 17 meV per atom on average, and by 48 in Cu–Au."}, "notes": ["Neither end member was found to have moments, and the cell was calculated without spin.", "r²SCAN puts grey tin, the reference for Sn, about 0.1 eV per atom too far below white tin, the metal (against the real difference in Mehl et al., arXiv:2010.07168). So a metal's formation energy can be about 0.1 eV too high for each Sn atom, as our fit to measured intermetallics also finds, with a wide scatter. That changes its energy above the hull only where elemental Sn is a competing phase."], "values": {"mixing_energy_meV_per_atom": -6.9, "interaction_parameter_eV_per_shared_site": -0.103, "formation_energy_eV_per_atom": -0.697, "density_g_per_cm3": 7.66, "volume_Å3_per_atom": 21.21, "volume_above_vegards_law_percent": -0.1}, "structure": {"cell": {"a": 8.667, "c": 5.868}, "sites": [["Zr", "4d", "1/3", "2/3", 0], ["Zr", "6g", 0.2669, 0, 0.25], ["Zn", "2b", 0, 0, 0], [{"Sn": 0.722, "Sb": 0.278}, "6g", 0.6148, 0, 0.25]], "relaxed_in": "r²SCAN", "starting_structure": "one between the relaxed Zr5ZnSn3 and Zr5ZnSb3, both begun in the structure of Zr5ZnSn3, which is a calculated one from the Materials Project"}, "ground_state": {"method": "r²SCAN", "program": "dft", "energy_above_hull_meV_per_atom": 0}, "notes_on_the_results": {"notes": ["The mixing energy takes the end members on the cell's own k-points, and would be −6.7 meV per atom with them on their usual meshes. In our tests on small cells of metals, the k-points left errors of up to 4 meV per atom in the mixing energy.", "The structure is the supercell's average, in Zr5ZnSn3's symmetry, and the atoms lie up to 0.03 Å from its sites. A learned potential took the relaxation's first steps, and DFT finished it.", "The formation energy is relative to ω-Zr (lower in r²SCAN than its usual form), hcp Zn, rhombohedral Sb and grey Sn."]}, "run_times": {"this_property": ["r²SCAN single point, 4 runs (spin-polarised): from 6 s (18 atoms, 96 k-points, light settings) to 32 s (36 atoms, 48 k-points, light settings) on 16 vCPUs (AMD EPYC), summing to 59 s.", "r²SCAN single point, 7 runs: from 7 s (18 atoms, 96 k-points, light settings) to 69 s (18 atoms, 96 k-points, spin-polarised, light settings) on 4 vCPUs, summing to 4.7 min.", "r²SCAN relaxation (18 atoms, 175 k-points, 5 steps): 32 s on 4 vCPUs (Intel Xeon 6975P-C).", "r²SCAN relaxation (18 atoms, 324 k-points, 4 steps): 4 s on one H100 GPU.", "r²SCAN single point with band energies (18 atoms, 175 k-points, bands at 78 k-points): 17 s on 16 vCPUs (AMD EPYC).", "r²SCAN single point with density of states (18 atoms, 80 k-points, 640-point k-mesh for the density of states): 21 s on 4 vCPUs (AMD EPYC 9R45).", "r²SCAN+SOC single point with density of states (18 atoms, 80 k-points, 640-point k-mesh for the density of states): 46 s on 16 vCPUs (Intel Xeon).", "The learned potential PET-MAD, first guess at the structure, which DFT may not use (18 atoms): 30 s on 4 vCPUs (AMD EPYC).", "r²SCAN single point, 6 runs (18 atoms): from 13 s (96 k-points, light settings) to 86 s (270 k-points) on 4 vCPUs (AMD EPYC), summing to 4.1 min.", "r²SCAN single point, 2 runs: 7 s (18 atoms, 324 k-points) and 3.0 min (54 atoms, 90 k-points) on 16 vCPUs (AMD EPYC).", "r²SCAN relaxation, 2 runs: 16 s (18 atoms, 175 k-points, 5 steps) and 2.0 min (54 atoms, 36 k-points, 4 steps) on 16 vCPUs (AMD EPYC).", "r²SCAN single point with band energies (18 atoms, 175 k-points, bands at 78 k-points): 13 s on 16 vCPUs (AMD EPYC).", "The learned potential PET-MAD, relaxations of the shaken end members, with the choice of their supercell (54 atoms): 35 s on 4 vCPUs (AMD EPYC).", "icet and the learned potential PET-MAD, search for a special quasirandom structure, and its relaxation to start DFT from (54 atoms): 48 s on 4 vCPUs (AMD EPYC).", "Together these used 2.8 vCPU-hours and 4 s of an H100.", "Of these, the runs added for a random alloy's supercell (methods run: r²SCAN, a learned potential) used 2.6 vCPU-hours and 4 s of an H100.", "A calculation may also rest on runs that weren't added for it.", "Its runs, timed or not, include those on its pure end members."]}}